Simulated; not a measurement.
{"formula": "Na4Sc3NpSe8", "space_group": "R-3m", "property": "magnetic ordering temperature, exchange couplings and magnons", "method": {"name": "r²SCAN fit to collinear orders' energies, with a classical Monte Carlo", "program": "The DFT code and UppASD 6.0.2", "known_error": "Our tests had too few crystals with such spins to give its error."}, "notes": ["These values belong to the calculated collinear order, which may well not be the real one, and another order would have others.", "The couplings are from the energies of collinear orders, with the relaxed crystal held. 6 runs were made, in cells of up to 32 atoms. The k-meshes have 24 to 32 points.", "The Curie–Weiss temperature is much rougher than an ordering temperature, and can have the wrong sign where couplings compete.", "With the same couplings, quantum spins S would have mean-field and Curie–Weiss temperatures (S + 1)/S times as large as these classical ones.", "The remaining notes are on the crystal's structure and ground state.", "A partly filled 5f shell has several states in r²SCAN, and a calculation can end in one that is up to 0.1 eV per atom above the lowest, with another gap and another ranking of the magnetic orders.", "The ground state's moments on neptunium are the spins alone, without the orbital moments that spin–orbit coupling brings. The real moments on neptunium, and their order, may be quite different, or they may vanish.", "r²SCAN puts the filled 5f levels of neptunium too high and the empty ones too low, so the real gap may be much wider than r²SCAN's.", "With spin–orbit coupling a gap in r²SCAN is usually too narrow, so it needn't be nearer the real one than the gap without.", "r²SCAN can choose the wrong magnetic order, or give one to a crystal that really has none."], "caution": "Some of these results are doubtful; see the notes after them.", "values": {"neel_temperature_K": null}, "structure": {"cell": {"a": 8.03, "c": 20.691}, "sites": [["Na", "3a", 0, 0, 0], ["Na", "9e", 0.5, 0, 0], ["Sc", "9d", 0.5, 0, 0.5], ["Np", "3b", 0, 0, 0.5], ["Se", "6c", 0, 0, 0.2393], ["Se", "18h", 0.1586, 0.8414, 0.0916]], "relaxed_in": "r²SCAN", "starting_structure": "a calculated one from the Alexandria database"}, "ground_state": {"method": "r²SCAN", "program": "dft", "energy_above_hull_meV_per_atom": 18, "magnetic_order": "antiferromagnetic"}, "notes_on_the_results": {"notes": ["The fit is too poor for any of the figures below to be given as a value. Such a misfit comes from couplings of more than two spins, from orbitals that are filled differently in different orders, or from longer couplings than could be fitted.", "They are fitted to E = −Σ J e·e over pairs of unit vectors, so a positive J favours parallel spins. There are 2 couplings, out to 8.3 Å, which take in those of longer bonds. Of the couplings, 1 is too small to tell from none, and taken as none. The fit misses the energies by 0.84 meV per spin, where those energies span 1.7 meV per spin. The spins are Np 4.0 μB, by the orders' net moments. Spin–orbit coupling is left out, and the functional describes the f moments of Np badly, so what follows may be far from the truth.", "The chief couplings in meV, each with the first atom's number of such neighbours and how their spins lie: Np–Np −0.13 (6 at 8.03 Å, 67% opposed).", "All of one atom's couplings add up to: Np +0.25 meV. In such a sum each counts as positive where it favours this order. In the model, parallel spins lie 0.51 meV per spin above this order, with the structure held.", "Cooled in UppASD, the model ends in a spiral or canted state, 0.06 meV per spin below this order. That gain is 33.3% of the cooled state's energy. In that state the Np–Np pairs at 8.03 Å that are parallel in this order have a mean cosine of −0.50, and the Np–Np pairs at 8.03 Å that are opposed in this order have a mean cosine of −0.50. The gain is under twice what the fit misses its own energies by, so it doesn't show which state is really lower.", "In a classical Monte Carlo (UppASD) the cooled state orders at 0.45 K, against 1.5 K in mean field. That state isn't the collinear order that was calculated. In one direction its order has next to no stiffness, since its layers or chains are hardly coupled or since couplings cancel, and a lone layer or chain of such spins never quite orders. So the Monte Carlo's figure is only an estimate: the temperature at which the order spreads across the finite sample that was simulated, or across one of its layers. Whether and where the real crystal orders would depend on its anisotropy and on quantum fluctuations, which are left out. The Curie–Weiss temperature is −3.0 K for these classical spins.", "The remaining notes are on the crystal's structure and ground state.", "The ground state's band edges weren't searched for again with spin–orbit coupling, so its gap with that may be too wide."]}, "run_times": {"this_property": ["r²SCAN single point, 6 runs (32 atoms, spin-polarised): from 67 s (32 k-points) to 4.7 min (24 k-points) on 16 vCPUs (Intel Xeon), summing to 14 min.", "UppASD, classical Heisenberg Monte Carlo temperature scan with the model's ground state (2 spins and 6 couplings per cell, supercells of some thousands of spins): 49 s on 16 vCPUs (Intel Xeon).", "Together these used 4.0 vCPU-hours."]}}